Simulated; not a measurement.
{"formula": "CaBiSbO6", "space_group": "P-31c", "property": "phonon spectrum", "method": {"name": "harmonic phonons by finite displacements in r²SCAN", "program": "The DFT code for the forces and phonopy 4.13 for the interpolation, with our own scripts for the force constants and sums", "known_error": "In our tests of r²SCAN on insulators without moments, the highest optical frequency at Γ, without any longitudinal shift, was typically 1.3% from the measured one (91 crystals) and the entropy at 298 K 1.2% (62), with nine in ten within about 6 and 4%, but one soft polar mode was 30% too low."}, "notes": ["The force constants are from frozen waves at 4 distinct wavevectors, on a superlattice that is at least 10 Å across.", "The LO–TO splitting is from Born charges and ε∞ found by perturbation theory with r²SCAN.", "The optical frequencies at Γ are without the shift of the longitudinal modes.", "The sums over the modes are given whether or not the crystal survives to each temperature, and leave out anharmonicity and thermal expansion.", "An instability between the calculated wavevectors could be missed, as could a weak one to a uniform strain.", "The Debye temperature is that of a Debye spectrum with the same mean frequency, and can lie far from the usual one, which rests on the sound waves.", "The dispersion's lines are in the reciprocal axes of the conventional cell, and run from Γ up to the wave that doubles the primitive cell. A point with * is interpolated, which is least sure for the lowest branches, and can make a real mode imaginary. At ζ = 0 the longitudinal modes have their shift for that direction.", "The vibrations are calculated without spin–orbit coupling, which can shift them with such heavy atoms.", "The remaining notes are on the crystal's structure and ground state.", "The gap in r²SCAN is typically 20 to 30% too narrow, by our tests."], "values": {"has_imaginary_modes": false, "highest_frequency_cm-1": 660, "optical_frequencies_at_gamma_cm-1": [62, 62, 82, 113, 113, 172, 172, 180, 183, 183, 190, 190, 213, 213, 252, 259, 259, 262, 265, 265, 266, 289, 289, 296, 302, 302, 319, 462, 462, 473, 473, 487, 487, 497, 497, 513, 520, 520, 523, 523, 536, 565, 582, 587, 618, 618, 618, 618, 636, 643, 647], "highest_longitudinal_frequency_at_gamma_cm-1": 660, "frequencies_at_zone_boundary_cm-1": {"A": [42, 42, 42, 42, 61, 61, 112, 112, 181, 181, 181, 181, 198, 198, 198, 198, 235, 235, 262, 262, 262, 262, 268, 268, 297, 297, 297, 297, 311, 311, 466, 466, 466, 466, 494, 494, 494, 494, 521, 521, 521, 521, 540, 540, 585, 585, 618, 618, 618, 618, 637, 637, 645, 645], "M": [53, 67, 71, 86, 92, 106, 132, 153, 161, 167, 173, 174, 187, 189, 198, 200, 203, 216, 226, 239, 240, 250, 258, 262, 276, 284, 307, 312, 346, 366, 460, 465, 468, 473, 494, 496, 518, 520, 524, 549, 550, 553, 556, 561, 562, 563, 598, 603, 613, 618, 632, 638, 652, 655], "L": [67, 67, 73, 73, 98, 98, 142, 142, 167, 167, 175, 175, 187, 187, 189, 189, 212, 212, 236, 236, 247, 247, 262, 262, 276, 276, 310, 310, 357, 357, 462, 462, 470, 470, 494, 494, 525, 525, 532, 532, 547, 547, 553, 553, 573, 573, 600, 600, 613, 613, 636, 636, 653, 653]}, "dispersion_cm-1": {"(ζ, 0, 0)": {"ζ = 0": [0, 0, 0, 62, 62, 82, 113, 113, 172, 172, 180, 183, 183, 190, 199, 213, 213, 252, 259, 262, 265, 265, 266, 269, 289, 296, 302, 302, 319, 328, 462, 465, 473, 473, 487, 497, 497, 513, 519, 519, 523, 523, 536, 565, 582, 587, 602, 618, 618, 618, 636, 643, 647, 660], "ζ = 1/4*": [45, 50, 61, 72, 97, 103, 107, 111, 170, 173, 176, 178, 180, 187, 197, 207, 215, 224, 246, 246, 256, 261, 261, 273, 275, 296, 301, 309, 339, 349, 465, 466, 473, 473, 491, 492, 515, 516, 520, 525, 529, 537, 545, 562, 579, 592, 596, 601, 615, 618, 639, 639, 648, 658], "ζ = 1/2": [53, 67, 71, 86, 92, 106, 132, 153, 161, 167, 173, 174, 187, 189, 198, 200, 203, 216, 226, 239, 240, 250, 258, 262, 276, 284, 307, 312, 346, 366, 460, 465, 468, 473, 494, 496, 518, 520, 524, 549, 550, 553, 556, 561, 562, 563, 598, 603, 613, 618, 632, 638, 652, 655]}, "(ζ, ζ, 0)": {"ζ = 0": [0, 0, 0, 62, 62, 82, 113, 113, 172, 172, 180, 183, 183, 190, 199, 213, 213, 252, 259, 262, 265, 265, 266, 269, 289, 296, 302, 302, 319, 328, 462, 465, 473, 473, 487, 497, 497, 513, 519, 519, 523, 523, 536, 565, 582, 587, 602, 618, 618, 618, 636, 643, 647, 660], "ζ = 1/3*": [73, 73, 94, 96, 97, 97, 131, 131, 160, 160, 179, 185, 185, 192, 194, 196, 196, 200, 237, 237, 248, 248, 264, 269, 277, 277, 296, 296, 352, 370, 448, 448, 486, 486, 495, 499, 517, 517, 543, 545, 545, 553, 553, 560, 560, 568, 600, 600, 611, 611, 630, 638, 654, 654], "ζ = 1/2": [53, 67, 71, 86, 92, 106, 132, 153, 161, 167, 173, 174, 187, 189, 198, 200, 203, 216, 226, 239, 240, 250, 258, 262, 276, 284, 307, 312, 346, 366, 460, 465, 468, 473, 494, 496, 518, 520, 524, 549, 550, 553, 556, 561, 562, 563, 598, 603, 613, 618, 632, 638, 652, 655]}, "(0, 0, ζ)": {"ζ = 0": [0, 0, 0, 62, 62, 82, 113, 115, 172, 172, 183, 183, 190, 190, 213, 213, 220, 252, 259, 259, 265, 265, 266, 275, 289, 289, 296, 302, 302, 319, 462, 462, 473, 473, 487, 487, 497, 497, 519, 519, 523, 523, 536, 545, 582, 587, 618, 618, 618, 618, 636, 639, 643, 647], "ζ = 1/4*": [22, 22, 33, 57, 57, 77, 112, 114, 175, 175, 185, 185, 190, 190, 208, 208, 224, 248, 260, 260, 264, 264, 264, 273, 291, 291, 301, 301, 302, 317, 463, 463, 470, 470, 490, 490, 496, 496, 520, 520, 522, 522, 537, 544, 583, 586, 618, 618, 618, 618, 636, 638, 644, 646], "ζ = 1/2": [42, 42, 42, 42, 61, 61, 112, 112, 181, 181, 181, 181, 198, 198, 198, 198, 235, 235, 262, 262, 262, 262, 268, 268, 297, 297, 297, 297, 311, 311, 466, 466, 466, 466, 494, 494, 494, 494, 521, 521, 521, 521, 540, 540, 585, 585, 618, 618, 618, 618, 637, 637, 645, 645]}}, "density_of_states": {"bin_width_cm-1": 40, "percent_of_modes": [0, 6, 6, 3, 12, 8, 10, 6, 3, 1, 0, 6, 8, 12, 6, 9, 5]}, "mean_frequency_cm-1": 357, "mean_frequency_by_element_cm-1": {"Ca": 196, "Bi": 157, "Sb": 231, "O": 438}, "debye_temperature_of_the_mean_frequency_K": 685, "widest_gap_cm-1": 76, "branch_groups": [{"branches": 30, "range_cm-1": [0, 371], "kinetic_energy_percent": {"O": 44, "Ca": 20, "Bi": 19, "Sb": 17}}, {"branches": 24, "range_cm-1": [447, 660], "kinetic_energy_percent": {"O": 94}}], "zero_point_energy_meV_per_atom": 66.4, "vibrational_free_energy_meV_per_atom": {"50 K": 66, "100 K": 64, "200 K": 55, "298 K": 38, "600 K": -48, "1000 K": -219}, "vibrational_entropy_J_per_K_mol_atoms": {"50 K": 1.5, "100 K": 5.1, "200 K": 12.9, "298 K": 19.7, "600 K": 34.6, "1000 K": 46.8}, "isochoric_heat_capacity_J_per_K_mol_atoms": {"50 K": 3.0, "100 K": 7.8, "200 K": 15.0, "298 K": 19.0, "600 K": 23.1, "1000 K": 24.3}, "isochoric_specific_heat_at_298_K_J_per_g_K": 0.367, "mean_on_site_force_constant_N_per_m": {"Ca": 99, "Bi": 498, "Sb": 564, "O": 207}, "rms_displacement_along_one_axis_at_298_K_Å": {"Ca": 0.085, "Bi": 0.07, "Sb": 0.068, "O": 0.088}, "rms_displacement_along_one_axis_at_0_K_Å": {"Ca": 0.049, "Bi": 0.028, "Sb": 0.031, "O": 0.056}, "rms_displacement_by_axis_at_298_K_Å": {"Ca": {"c": 0.079, "perpendicular to c": 0.088}, "Bi": {"c": 0.084, "perpendicular to c": 0.061}, "Sb": {"c": 0.079, "perpendicular to c": 0.061}, "O": {"c": 0.092, "perpendicular to c": 0.086}}}, "structure": {"cell": {"a": 5.399, "c": 10.014}, "sites": [["Ca", "2b", 0, 0, 0], ["Bi", "2c", "1/3", "2/3", 0.25], ["Sb", "2d", "2/3", "1/3", 0.25], ["O", "12i", 0.0154, 0.3719, 0.6386]], "relaxed_in": "r²SCAN", "starting_structure": "a calculated one from the Alexandria database"}, "ground_state": {"method": "r²SCAN", "program": "dft", "energy_above_hull_meV_per_atom": 40, "magnetic_order": "none"}, "notes_on_the_results": {"notes": ["The zone's boundary is listed only where a wave doubles the cell. The softest mode there has 48% of its kinetic energy on Bi, 27% on Sb and 20% on O, and moves the atoms mostly perpendicular to c."]}, "run_times": {"this_property": ["r²SCAN single point (18 atoms, 144 k-points): 24 s on 4 vCPUs (AMD EPYC).", "r²SCAN single point, 47 runs: from 10 s (18 atoms, 144 k-points) to 41 s (36 atoms, 72 k-points) on 16 vCPUs (AMD EPYC), summing to 20 min.", "r²SCAN DFPT permittivity and Born charges with their ground state (18 atoms, 75 k-points, further k-points of its own for the field's response): 19 s on 16 vCPUs (AMD EPYC).", "phonopy, phonon spectrum and thermal properties from given force constants (18 atoms): 6 s on 4 vCPUs (AMD EPYC).", "phonopy, phonon density of states from given force constants (18 atoms): 4 s on 4 vCPUs (AMD EPYC).", "phonopy, phonon dispersion from given force constants (18 atoms): 2 s on 4 vCPUs (AMD EPYC).", "Together these used 5.4 vCPU-hours."]}}